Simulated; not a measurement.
{"formula": "YS2", "space_group": "Pnma", "property": "Bader charges", "method": {"name": "r²SCAN, with Bader's analysis of the density", "program": "our DFT code", "known_error": "In our tests on over 100 crystals, our DFT code's and VASP's mean charges of an element differed by 0.01 e in the median, and by about 0.3 e at most, in perchlorates, where our DFT code's match a calculation with all the electrons."}, "notes": ["Sites are numbered by element in the order of the structure's list, and are given only where an element's atoms differ by 0.05 e or more.", "A Bader charge is not an oxidation state: in a salt it's usually smaller, and in an alloy it also counts how the atoms share the space.", "Our own script averages the atoms' charges, and gives any maximum of the density on a bond between two like atoms of a non-metal or metalloid to those atoms."], "caution": "The crystal's structure or ground state is in some doubt; see the notes after the results.", "values": {"mean_charges_e": {"Y": 2.03, "S": -1.01}, "charges_of_unlike_sites_e": {"S1": -0.67, "S2": -0.69, "S3": -1.35}, "mean_basin_volumes_Å3": {"Y": 14.1, "S": 23.3}}, "structure": {"cell": {"a": 7.806, "b": 15.784, "c": 3.945}, "sites": [["Y", "8d", 0.1291, 0.1119, 0.2181], ["S", "4c", 0.105, 0.25, 0.6617], ["S", "4c", 0.3888, 0.25, 0.1569], ["S", "8d", 0.1253, 0.5655, 0.2404]], "relaxed_in": "r²SCAN", "starting_structure": "a guess, made by putting other elements into another crystal's structure, and relaxing or resizing it with learned potentials"}, "ground_state": {"method": "r²SCAN", "program": "our DFT code", "energy_above_hull_meV_per_atom": 24, "magnetic_order": "none"}, "notes_on_the_results": {"notes": ["The remaining notes are on the crystal's structure and ground state.", "Another structure of this formula, one from OQMD in space group C2/m, lies 22 meV per atom below the crystal.", "At its size, the gap in r²SCAN is typically 20 to 40% too narrow, by our tests, and can be under half the real one."]}, "run_times": {"this_property": ["Our DFT code, r²SCAN single point with Bader charges (24 atoms, 80 k-points): 13 s on 16 vCPUs (AMD EPYC)."]}}